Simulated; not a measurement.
{"series": "surface segregation, as the face changes (dopant: Mg; its sublattice: cation sites; crystal: InN; cover: none)", "what_changes": "the face", "about": "These values are gathered from the members' own records, and the series may have further members that aren't given here. A pair of members is compared in the methods that have both. The methods disagree on it if two put it in opposite orders, each by more than any stated margin, and it's otherwise too close to tell if one is within that margin. Signs are counted likewise. A percentage is null where the mean size is within the margin. Agreement between methods doesn't show that they're right.", "quantities": [{"quantity": "the segregation energy from a deep layer to the lowest site in the outermost layer of the atoms that it replaces, with any cover left in place, in eV", "methods_and_checks": ["Plane-wave PAW DFT on slabs in the DFT code, with no zero-point terms. The structures were relaxed with r²SCAN+rVV10, and any other method is a single point on those. This sort of step missed our check against measurements. Against 6 measured segregation enthalpies on Si(001) and Ge(001), r²SCAN+rVV10 was off by 0.29 eV on average (53% of their mean size), and too low in 4. On the same structures the error was 0.30 eV (53%) in HSE06-D3(BJ), 0.26 eV (47%) in rev-vdW-DF2, 0.28 eV (51%) in RPBE. Of 9 differences over 0.3 eV between those cases, r²SCAN+rVV10 had the right sign in 8, and was off by 0.39 eV (72%) on average. The references are all one laboratory's, from growth that may not have reached equilibrium, and no compound was checked. RPBE has no dispersion term, so can put a state that dispersion binds, as it does a large adsorbed molecule, far too high. The methods' agreement is therefore also counted without it. "], "members": [{"member": "(0001)-2×2 with metal adatoms", "note": "Its own record lists a doubt. Its deep reference's carrier lies at the surface, so the value depends on that depth. The program warned of one of its states in rev-vdW-DF2 and RPBE.", "r²SCAN+rVV10": 1.32, "HSE06-D3(BJ)": 1.36, "rev-vdW-DF2": 1.34, "RPBE": 1.41}, {"member": "(10-10)", "note": "Its own record lists a doubt.", "r²SCAN+rVV10": -0.94, "HSE06-D3(BJ)": -1.39, "rev-vdW-DF2": -0.55, "RPBE": -0.53}], "agreement": {"margin": 0.03, "all methods but RPBE": {"on_each_member's_sign": {"agree": 2, "disagree": 0}, "on_each_pair's_order": {"agree": 1, "disagree": 0}}, "all methods": {"on_each_member's_sign": {"agree": 2, "disagree": 0}, "on_each_pair's_order": {"agree": 1, "disagree": 0}}, "HSE06-D3(BJ) against r²SCAN+rVV10": {"on_each_member's_sign": {"agree": 2, "disagree": 0}, "on_each_pair's_order": {"agree": 1, "disagree": 0}, "mean_difference": -0.205, "mean_absolute_difference_as_percent_of_the_mean_size": 21.7, "mean_absolute_difference_in_changes_between_members_as_percent_of_their_mean_size": 21.7}, "rev-vdW-DF2 against r²SCAN+rVV10": {"on_each_member's_sign": {"agree": 2, "disagree": 0}, "on_each_pair's_order": {"agree": 1, "disagree": 0}, "mean_difference": 0.205, "mean_absolute_difference_as_percent_of_the_mean_size": 18.1, "mean_absolute_difference_in_changes_between_members_as_percent_of_their_mean_size": 16.4}, "RPBE against r²SCAN+rVV10": {"on_each_member's_sign": {"agree": 2, "disagree": 0}, "on_each_pair's_order": {"agree": 1, "disagree": 0}, "mean_difference": 0.25, "mean_absolute_difference_as_percent_of_the_mean_size": 22.1, "mean_absolute_difference_in_changes_between_members_as_percent_of_their_mean_size": 14.2}}}, {"quantity": "the segregation energy from a deep layer to the lowest site in the second outermost layer of the atoms that it replaces, with any cover left in place, in eV", "methods_and_checks": ["Plane-wave PAW DFT on slabs in the DFT code, with no zero-point terms. The structures were relaxed with r²SCAN+rVV10, and any other method is a single point on those. This sort of step missed our check against measurements. Against 6 measured segregation enthalpies on Si(001) and Ge(001), r²SCAN+rVV10 was off by 0.29 eV on average (53% of their mean size), and too low in 4. On the same structures the error was 0.30 eV (53%) in HSE06-D3(BJ), 0.26 eV (47%) in rev-vdW-DF2, 0.28 eV (51%) in RPBE. Of 9 differences over 0.3 eV between those cases, r²SCAN+rVV10 had the right sign in 8, and was off by 0.39 eV (72%) on average. The references are all one laboratory's, from growth that may not have reached equilibrium, and no compound was checked. RPBE has no dispersion term, so can put a state that dispersion binds, as it does a large adsorbed molecule, far too high. The methods' agreement is therefore also counted without it. "], "members": [{"member": "(0001)-2×2 with metal adatoms", "note": "Its own record lists a doubt. Its deep reference's carrier lies at the surface, so the value depends on that depth. The program warned of one of its states in rev-vdW-DF2 and RPBE.", "r²SCAN+rVV10": -0.51, "HSE06-D3(BJ)": -0.62, "rev-vdW-DF2": -0.61, "RPBE": -0.57}, {"member": "(10-10)", "note": "Its own record lists a doubt.", "r²SCAN+rVV10": -0.17, "HSE06-D3(BJ)": -0.58, "rev-vdW-DF2": 0.08, "RPBE": 0.08}], "agreement": {"margin": 0.03, "all methods but RPBE": {"on_each_member's_sign": {"agree": 1, "disagree": 1}, "on_each_pair's_order": {"agree": 1, "disagree": 0}}, "all methods": {"on_each_member's_sign": {"agree": 1, "disagree": 1}, "on_each_pair's_order": {"agree": 1, "disagree": 0}}, "HSE06-D3(BJ) against r²SCAN+rVV10": {"on_each_member's_sign": {"agree": 2, "disagree": 0}, "on_each_pair's_order": {"agree": 1, "disagree": 0}, "mean_difference": -0.26, "mean_absolute_difference_as_percent_of_the_mean_size": 76.5, "mean_absolute_difference_in_changes_between_members_as_percent_of_their_mean_size": 88.2}, "rev-vdW-DF2 against r²SCAN+rVV10": {"on_each_member's_sign": {"agree": 1, "disagree": 1}, "on_each_pair's_order": {"agree": 1, "disagree": 0}, "mean_difference": 0.075, "mean_absolute_difference_as_percent_of_the_mean_size": 51.5, "mean_absolute_difference_in_changes_between_members_as_percent_of_their_mean_size": 102.9}, "RPBE against r²SCAN+rVV10": {"on_each_member's_sign": {"agree": 1, "disagree": 1}, "on_each_pair's_order": {"agree": 1, "disagree": 0}, "mean_difference": 0.095, "mean_absolute_difference_as_percent_of_the_mean_size": 45.6, "mean_absolute_difference_in_changes_between_members_as_percent_of_their_mean_size": 91.2}}}]}